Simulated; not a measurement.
{"formula": "Sc4AuGa3", "space_group": "P4/mmm", "property": "optical response and colour of a metal", "method": {"name": "r²SCAN", "program": "dft", "known_error": "In our tests on 21 metals, its reflectance near 633 nm missed the measured one by 4 percentage points in the median, but by 19 to 28 in copper, TiN and AuAl₂, and in an earlier test by 38 in VN."}, "notes": ["The spectrum is that of independent particles, without local fields or spin–orbit coupling. The free electrons' damping isn't calculated, but taken as 0.1 eV. The transitions between bands are smeared by 0.1 eV, and their lifetimes, which would smooth peaks and dips, are left out.", "A reflectance is a flat surface's at normal incidence, and the colour is that of its mirror reflection in daylight. They and ε are means over polarisations. The film is free-standing and has that mean ε, and the sunlight is AM1.5G. The sphere is far smaller than the wavelength, and a value for a range is a mean over photon energy.", "The lowest plasmon is taken as the first energy at which ε₁ rises through zero with an ε₂ under 2, or under 5 if that zero is sharp. The strongest peak of energy loss can lie far higher. Over 8 eV ε₁ often grazes zero, so the plasmon can be many eV wide, and another zero could have counted. Its energy hasn't been tested against measurement."], "values": {"unscreened_plasma_energy_of_free_electrons_eV": 3.21, "least_unscreened_plasma_energy_over_polarisations_eV": 2.09, "polarisation_of_plasmon_and_onset": "across c", "lowest_plasmon_eV": 13.73, "interband_onset_eV": null, "reflectance_percent": {"450 nm": 52, "550 nm": 56, "633 nm": 57, "650 nm": 58}, "permittivity_at_633_nm": {"ε1": -2.4, "ε2": 22}, "interband_ε2": {"0.5 eV": 35, "0.75 eV": 47, "1 eV": 38, "1.25 eV": 40, "1.5 eV": 31, "2 eV": 21, "3 eV": 13, "5 eV": 8.8}, "plasmonic_quality_−ε1/ε2_at_633_nm": 0.11, "colour_CIELAB": {"L*": 80, "a*": -1, "b*": 4, "C*": 4}, "sunlight_absorbed_by_an_opaque_piece_percent": 41, "daylight_through_a_10_nm_film_percent": 23, "width_of_hyperbolic_range_eV": 0.0, "absorption_of_a_small_sphere_in_water_um2_per_um3": {"400 to 700 nm": 16, "700 to 1350 nm": 4.3}, "mean_interband_ε2_from_800_to_2500_nm": 39}, "structure": {"cell": {"a": 3.376, "c": 13.263}, "sites": [["Sc", "2g", 0, 0, 0.1267], ["Sc", "2g", 0, 0, 0.3761], ["Au", "1c", 0.5, 0.5, 0], ["Ga", "1d", 0.5, 0.5, 0.5], ["Ga", "2h", 0.5, 0.5, 0.2526]], "relaxed_in": "r²SCAN", "starting_structure": "a calculated one from the Alexandria database"}, "ground_state": {"method": "r²SCAN", "program": "dft", "energy_above_hull_meV_per_atom": 40, "magnetic_order": "none"}, "notes_on_the_results": {"notes": ["The free electrons' plasma energy is 3.21 eV (3.6 across c and 2.1 along c). The plasmon is given for light polarised across c, where the crystal conducts best. That polarisation's ε₁ first rises through zero at 0.56 eV, but with an ε₂ of 40 that is too damped to count as a plasmon. The lowest zero that is sharp, or has little loss, is the plasmon at 13.73 eV.", "Up to 8 eV, the mean ε₂ of the transitions between bands has local peaks of 48 at 0.7 eV and 12 at 5.7 eV. For light polarised across c, the ε₂ of the transitions between bands is already over 1 at 0.3 eV, the lowest energy that is looked at, so no onset is given. A clear window, in which it stays under 1 just above the plasmon, is looked for only where the plasmon lies under 5 eV.", "At 633 nm, depending on the polarisation, it reflects 56% across c and 59% along c, a contrast of 3 points.", "The absorption of a small sphere of it in water has no strong, clear peak between 0.5 and 5 eV, but rises to 51 μm² per μm³ by 5 eV. The sphere's plasmon needs ε₁ near −3.5 and a small ε₂.", "From 4.09 eV to 4.40 eV, ε₁ is negative for one polarisation and positive for another, and that is the widest of several such stretches. But to count as hyperbolic it has to be larger in size than ε₂ in both, and no such range is 0.05 eV wide. Within that stretch it comes nearest at 4.21 eV, where ε is −0.41 + 7.9i across c and 0.44 + 8.0i along c."]}, "run_times": {"this_property": ["r²SCAN single point with independent-particle optics (8 atoms, 392 k-points, 119 bands, k·p interpolation between the k-points): 2.1 min on 4 vCPUs (Intel Xeon)."]}}